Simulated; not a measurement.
{"formula": "ZnS", "space_group": "F-43m", "property": "the electronic and static permittivities, Born charges and optical vibrations at Γ", "method": {"name": "the dielectric response, starting from the crystal as relaxed in r²SCANh", "program": "our DFT code", "run_in": "r²SCANh", "by_quantity": ["birefringence: r²SCANh, of the electrons alone, at long wavelengths; in size", "refractive index: r²SCANh, of the electrons alone, at long wavelengths"], "in_general": "Perturbation theory gives the electronic permittivity and, except in most magnets, the Born charges. Where it can't take the ground state's functional, another stands in. Harmonic vibrations give the ions' part. Against measurements, r²SCAN's electronic permittivity was typically 5% off (HSE06's 2%), at worst 31% high or 66% low, and the top frequency 3%. Across 120 crystals, r²SCAN's static permittivity was typically 4% off below 20, and 21% above. Our DFT code gives the electrons' response and force constants. A repeat uses VASP. Our own scripts take slopes where runs give only forces or Berry phases, impose symmetry and sum rules, find the modes, and apply Gonze and Lee's formulas.", "caveats": ["Our DFT code calculated the response to a field and the vibrations at Γ by perturbation theory in r²SCANh, for the relaxed crystal. The field's k-mesh was a little too coarse. So the response is corrected by two thirds of the change that r²SCAN shows from that mesh to a converged one, since HSE06's electronic permittivity changed by about that share in our tests."]}, "values": {"electronic_permittivity": 5.19, "static_permittivity": 8.3, "refractive_index": 2.278, "birefringence": 0, "lowest_optical_vibration_at_Γ_in_cm⁻¹": 275, "highest_vibration_at_Γ_without_the_longitudinal_shift_in_cm⁻¹": 275, "highest_vibration_at_Γ_with_the_longitudinal_shift_in_cm⁻¹": 347}, "structure": {"cell": {"a": 5.391}, "sites": [["Zn", "4a", 0, 0, 0], ["S", "4c", 0.25, 0.25, 0.25]], "relaxed_in": "r²SCANh", "starting_structure": "a measured one from the Crystallography Open Database"}, "notes_on_the_results": {"notes": ["Our DFT code calculated the response to a field and the vibrations at Γ by perturbation theory in r²SCANh, for the relaxed crystal. The field's k-mesh was a little too coarse. So the response is corrected by two thirds of the change that r²SCAN shows from that mesh to a converged one, since HSE06's electronic permittivity changed by about that share in our tests. Uncorrected, its mean is 5.16.", "Electronic permittivity ε∞, with the ions held: 5.19. Well below the gap and above the vibrations, the mean gives a refractive index of 2.278.", "Born charges in e, as means over directions: Zn +2.00, S −2.00.", "Static permittivity, with the ions free and the cell held: 8.27. The ions' part comes from the vibration at 275 cm⁻¹, whose kinetic energy is 67% S and 33% Zn.", "Optical vibrations at Γ, without the longitudinal shift, in cm⁻¹: 275* (×3). Those marked * are infrared-active. With the field that a long polar wave brings, the highest frequency in any direction is 347 cm⁻¹."]}, "run_times": {"this_calculation": ["Our DFT code, r²SCANh DFPT Γ-point phonons with their ground state (2 atoms, 7×7×7 k-mesh): 74 s on 16 vCPUs (Intel Xeon).", "Our DFT code, r²SCANh single point (2 atoms, 5×5×5 k-mesh): 5 s on 16 vCPUs (Intel Xeon).", "Our DFT code, r²SCANh DFPT permittivity and Born charges with their ground state, 2 runs (2 atoms): 36 s (5×5×5 k-mesh) and 57 s (432 k-points) on 16 vCPUs (Intel Xeon).", "Our DFT code, r²SCAN DFPT permittivity and Born charges with their ground state, 2 runs (2 atoms): 13 s (432 k-points) and 44 s (7×7×7 k-mesh, 8×8×8 k-mesh for the field's response in a reduced basis) on 4 vCPUs (Intel Xeon).", "Together these used 50 vCPU-minutes."]}}